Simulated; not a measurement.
{"formula": "HfV2H4", "space_group": "I4_1/a", "property": "Bader charges", "method": {"name": "r²SCAN, with Bader's analysis of the density", "program": "our DFT code", "known_error": "In our tests on over 100 crystals, our DFT code's and VASP's mean charges of an element differed by 0.01 e in the median, and by about 0.3 e at most, in perchlorates, where our DFT code's match a calculation with all the electrons."}, "notes": ["A Bader charge is not an oxidation state: in a salt it's usually smaller, and in an alloy it also counts how the atoms share the space.", "Our own script averages the atoms' charges, and gives any maximum of the density on a bond between two like atoms of a non-metal or metalloid to those atoms.", "Electrons between the atoms, as in an electride, count as an atom's unless the density has a maximum there.", "The values leave out spin–orbit coupling."], "structure": {"origin_choice": 2, "cell": {"a": 5.392, "c": 7.796}, "sites": [["Hf", "4a", 0, 0.25, 0.125], ["V", "8d", 0, 0, 0.5], ["H", "16f", 0.1812, 0.067, 0.3136]], "relaxed_in": "r²SCAN", "starting_structure": "a calculated one from the Materials Project"}, "values": {"mean_charges_e": {"Hf": 1.75, "V": 0.62, "H": -0.75}, "mean_basin_volumes_Å3": {"Hf": 12.6, "V": 11.8, "H": 5.1}}, "ground_state": {"method": "r²SCAN", "program": "our DFT code", "energy_above_hull_meV_per_atom": 38, "magnetic_order": "none"}, "run_times": {"this_property": ["Our DFT code, r²SCAN single point with Bader charges (14 atoms, 9×9×9 k-mesh): 11 s on 16 vCPUs (AMD EPYC)."]}}